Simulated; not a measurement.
{"formula": "Mg2IrGa6", "space_group": "P-3m1", "property": "orbital make-up of the electronic states", "method": {"name": "r²SCAN, with Löwdin's projections of the states", "program": "our DFT code", "known_error": "In our tests on 61 crystals, our DFT code and VASP agreed within 0.05 eV on a centre and 1 point on a share nine times in ten, but another choice of orbitals often changes a share by 10 to 60% of itself, and typically moves a centre by 0.1 eV, or by 0.3 for an early metal's d and 0.7 for a metal's p."}, "notes": ["Our DFT code projects the states on free atoms' orbitals, made orthogonal by Löwdin's method, and our own script averages over energy, so counts and shares are approximate.", "A shell's centre is the mean energy of the middle 80% of its filled states, over all its element's atoms, and its marks are the means around their 10% and 90% points. Its count includes its share of the bonds, so a formally empty shell has one too.", "Energies are from the Fermi level, and states are counted down to −12 eV, or −17 for Ga 4s and Ga 4p. A shell may have gaps between its marks, so its centre is a mean and needn't be a level. Weight in a distant band can pull a mark far out, and the centre too.", "Densities of states are of both spins, and are converged to about 5%, except beside narrow peaks and in dips. Those at the Fermi level are averaged over about 0.1 eV, so beside a steep edge they take in its tail.", "The rest of the states lies in shells that aren't named, such as most elements' outer s, or in no orbital, as between the atoms. Most metals' empty p shells aren't projected on, so their neighbours' counts and shares take in part of that weight.", "These states are calculated without spin–orbit coupling, which would split Ir 5d."], "structure": {"cell": {"a": 5.323, "c": 6.266}, "sites": [["Mg", "2d", "1/3", "2/3", 0.0732], ["Ir", "1a", 0, 0, 0], ["Ga", "6i", 0.1694, 0.8306, 0.6707]], "relaxed_in": "r²SCAN", "starting_structure": "a calculated one from the Alexandria database"}, "values": {"filled_shells": {"Ir 5d": {"electrons_per_atom": 8.2, "centre_eV": -3.15, "lower_mark_eV": -5.2, "upper_mark_eV": -1.4}, "Ga 4s": {"electrons_per_atom": 1.1, "centre_eV": -6.82, "lower_mark_eV": -11.0, "upper_mark_eV": -2.0}, "Ga 4p": {"electrons_per_atom": 2.3, "centre_eV": -4.23, "lower_mark_eV": -9.2, "upper_mark_eV": -0.9}}, "states_at_the_fermi_level_per_eV_per_atom": 0.27, "mean_states_per_eV_per_atom_in_ranges_from_the_fermi_level": {"−1.5 to 0 eV": 0.34, "−0.3 to 0 eV": 0.27, "0 to 0.3 eV": 0.31, "0 to 1.5 eV": 0.31}, "shares_at_the_fermi_level_percent": {"Ga 4p": 56, "Ga 4s": 19, "Ir 5d": 14, "the rest": 11}, "states_at_the_fermi_level_per_eV_per_atom_of_its_element": {"Ir 5d": 0.35, "Ga 4s": 0.077, "Ga 4p": 0.23}}, "ground_state": {"method": "r²SCAN", "program": "our DFT code", "energy_above_hull_meV_per_atom": 68, "magnetic_order": "none"}, "notes_on_the_results": {"notes": ["Within 1.5 eV of the Fermi level the density of states, per eV and atom and averaged over about 0.1 eV, is highest (0.47) at −1.30 eV. Within 1.5 eV of the Fermi level it is lowest (0.23) at −0.35 eV."]}, "run_times": {"this_property": ["Our DFT code, r²SCAN single point with density of states (9 atoms, 384 k-points, 2,156-point k-mesh for the density of states): 13 s on 16 vCPUs (AMD EPYC)."]}}